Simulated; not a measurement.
{"formula": "SrPaS3", "space_group": "Pnma", "property": "effective masses", "method": {"name": "r²SCAN without spin–orbit coupling or phonons, as the bare bands' conductivity masses, averaged over each edge's carriers at 300 K", "program": "The DFT code and BoltzTraP2 26.3.1"}, "notes": ["A carrier's mass is the harmonic mean over directions.", "The distance to the next band is the least at one k-point, among the states within 0.1 eV of the edge.", "The moments are held in their order, which a real crystal may have lost at 300 K. Another order, even of nearly the same energy, can halve or double a heavy mass.", "Values are capped at 50 mₑ. A heavier mass is only rough, and the interpolation's noise can make it far too light.", "In reality an actinide's 5f bands are much changed by spin–orbit coupling and by correlation, which are left out, so the figures for any edge that is made of them are only a rough guide.", "The remaining notes are on the crystal's structure and ground state.", "Few compounds of Pa have been made, so a missing competing phase is likelier than usual.", "A partly filled 5f shell has several states in r²SCAN, and a calculation can end in one that is up to 0.1 eV per atom above the lowest, with another gap and another ranking of the magnetic orders.", "r²SCAN puts the filled 5f levels of protactinium too high and the empty ones too low, so the real gap may be much wider than r²SCAN's.", "r²SCAN can choose the wrong magnetic order, or give one to a crystal that really has none."], "caution": "Some of these results are doubtful; see the notes after them.", "values": {"electron_mass_mₑ": 12, "electron_masses_by_direction_mₑ": {"along b": 5.2, "along a": 19, "along c": "over 50"}, "electron_density_of_states_mass_mₑ": 11, "effective_density_of_conduction_states_at_300_K_per_cm3": 9.3e+20, "distance_to_the_next_conduction_band_of_its_spin_eV": 0.0, "hole_mass_mₑ": 17, "hole_masses_by_direction_mₑ": {"along b": 11, "along a": 13, "along c": "over 50"}, "hole_density_of_states_mass_mₑ": 13, "effective_density_of_valence_states_at_300_K_per_cm3": 1.2e+21, "distance_to_the_next_valence_band_of_its_spin_eV": 0.0}, "structure": {"cell": {"a": 7.585, "b": 4.163, "c": 15.785}, "sites": [["Sr", "4c", 0.1242, 0.25, 0.2081], ["Pa", "4c", 0.2613, 0.25, 0.9574], ["S", "4c", 0.0141, 0.25, 0.4063], ["S", "4c", 0.1658, 0.25, 0.7915], ["S", "4c", 0.3706, 0.25, 0.5553]], "relaxed_in": "r²SCAN", "starting_structure": "a calculated one from the Alexandria database"}, "ground_state": {"method": "r²SCAN", "program": "dft", "energy_above_hull_meV_per_atom": 16, "magnetic_order": "antiferromagnetic"}, "notes_on_the_results": {"notes": ["Those differ slightly, which adds to the error of any difference between the runs, and can by itself fail a check.", "Electrons: 5.17 mₑ along b, 19.4 along a and 75 along c, with a harmonic mean of 11.6. Their density-of-states mass, with all bands and valleys, is 11.1 mₑ. At the edge's own wavevector, the next band of its spin lies 0.03 eV higher. Among the states within 0.1 eV of the edge, that vertical distance falls to zero.", "Holes: 10.7 mₑ along b, 13.1 along a and 250 along c, with a harmonic mean of 17.2. Their density-of-states mass, with all bands and valleys, is 13.2 mₑ. At the edge's own wavevector, the next band of its spin lies 0.02 eV lower. Among the states within 0.1 eV of the edge, that vertical distance falls to zero.", "The gap of these bands, 0.56 eV, is well under HSE06's, 1.75, so their edges may be other states than the real ones, or have other shapes.", "The magnetic cell is twice as large as the crystal's primitive cell. That folds the bands, so the next band can be the same one, brought from another wavevector.", "The remaining notes are on the crystal's structure and ground state.", "The ground state's moments on protactinium are the spins alone, without the orbital moments that spin–orbit coupling brings. The real moments on protactinium, and their order, may be quite different, or they may vanish.", "Against the structure on which the magnetic orders were first compared, the lowest one's relaxation strains the crystal by up to 1.8% and shifts atoms by up to 0.05 Å."], "on_the_method": {"known_error": "We have no test on magnets or on bands as narrow as its electrons' and holes', whose masses depend strongly on the functional, and whose real carriers often hop as small polarons."}}, "run_times": {"this_property": ["r²SCAN single point with band energies, 4 runs (40 atoms, 108 k-points, spin-polarised): from 58 s (bands at 2 k-points) to 3.1 min (bands at 31 k-points) on 16 vCPUs, summing to 7.1 min.", "r²SCAN single point with band energies, 8 runs (40 atoms, 108 k-points, spin-polarised): from 10 min (bands at 31 k-points) to 26 min (bands at 160 k-points) on 16 vCPUs, summing to 2.1 h.", "BoltzTraP2, band interpolation and Boltzmann transport (40 atoms, 40 bands, 217 irreducible k-points): 7 s on 4 vCPUs (Intel Xeon).", "Together these used 36 vCPU-hours."]}}